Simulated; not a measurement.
{"formula": "LiCu3MnS4", "space_group": "P-43m", "property": "electric field gradients and quadrupole couplings", "method": {"name": "r²SCAN", "program": "dft", "known_error": "In our tests on 74 crystals, none a known magnet or with a U, 83 quadrupole couplings lay typically 10% from the measured ones, but small ones can be far off, and in four salts with nearly degenerate d orbitals Fe's Mössbauer splittings were mostly 1.6 to 3 times too large."}, "notes": ["The gradients are for atoms at rest. Vzz is the tensor's principal value of largest size. A coupling is the size of eQVzz/h, for the isotope's tabulated quadrupole moment Q (Stone, IAEA, INDC(NDS)-0833, 2021).", "The gradients are those of the magnetic state, whose order, uneven filling of the orbitals or slight distortion can give a site a gradient or an asymmetry that the structure's symmetry forbids. Where it makes a site's atoms differ, the largest is given. An NQR line leaves out the hyperfine field of that order, which would split it.", "The remaining notes are on the crystal's structure and ground state.", "r²SCAN can give a metal moments that are too large, or that the real one lacks, and can choose the wrong order."], "caution": "Some of these results are doubtful; see the notes after them.", "values": {"sites": {"Li": {"Vzz_1e21_V_per_m2": 0.0}, "Cu": {"Vzz_1e21_V_per_m2": -2.09, "asymmetry": 0.0, "Vzz_axis": "along ⟨100⟩", "isotope": "63Cu", "quadrupole_coupling_size_MHz": 11.1, "highest_NQR_line_MHz": 5.56}, "Mn": {"Vzz_1e21_V_per_m2": 0.0}, "S": {"Vzz_1e21_V_per_m2": -1.05, "asymmetry": 0.0, "isotope": "33S", "quadrupole_coupling_size_MHz": 1.76, "highest_NQR_line_MHz": 0.878}}}, "structure": {"cell": {"a": 5.429}, "sites": [["Li", "1a", 0, 0, 0], ["Cu", "3c", 0, 0.5, 0.5], ["Mn", "1b", 0.5, 0.5, 0.5], ["S", "4e", 0.2591, 0.2591, 0.2591]], "relaxed_in": "r²SCAN", "starting_structure": "a calculated one from the Open Quantum Materials Database"}, "ground_state": {"method": "r²SCAN", "program": "dft", "energy_above_hull_meV_per_atom": 33, "magnetic_order": "ferromagnetic"}, "notes_on_the_results": {"notes": ["Among the atoms of Cu, Vzz lies along 3 different directions.", "By Löwdin's projections, Cu's d orbitals hold 9.69 electrons, and dxy + dx²−y² − (dxz + dyz)/2 − dz² is −0.01, with z along the axis of Vzz. These counts move charge from anions to cations, so they compare only between sites with like neighbours, and to about 0.03 electron. A positive imbalance makes Vzz more positive, but uneven p orbitals, which aren't counted, often outweigh it.", "At S, a coarser mesh of k-points may change the gradient by up to a quarter, or by 0.04 × 10²¹ V/m² where it is small.", "The remaining notes are on the crystal's structure and ground state.", "The Mn ions lie on a symmetry axis and, by a rough count from the net moment, may have their d level partly filled. Uniform strains that split it led to no clearly lower state, but no run started from a Jahn–Teller distortion that alternates from ion to ion. So r²SCAN could have missed a gap that needs such a distortion, or an order of the orbitals or charges."]}, "run_times": {"this_property": ["r²SCAN single point with electric field gradients, 2 runs (9 atoms, spin-polarised): 43 s (1,372 k-points) and 60 s (2,916 k-points) on 16 vCPUs (Intel Xeon).", "r²SCAN single point (9 atoms, 686 k-points, spin-polarised): 2.5 min on 4 vCPUs (Intel Xeon).", "Together these used 37 vCPU-minutes."]}}